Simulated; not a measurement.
{"formula": "Pd3Zn4", "space_group": "R-3m", "property": "electric field gradients and quadrupole couplings", "method": {"name": "r²SCAN", "program": "our DFT code", "known_error": "In our tests on 74 crystals, 83 quadrupole couplings of various elements lay typically 10% from the measured ones, and within 25% four times in five, though small ones can be far off."}, "notes": ["The gradients are for atoms at rest. Vzz is the tensor's principal value of largest size. A coupling is the size of eQVzz/h, for the isotope's tabulated quadrupole moment Q (Stone, IAEA, INDC(NDS)-0833, 2021). A site's number counts its element's sites in the structure's order."], "caution": "Some of these results are doubtful; see the notes after them.", "values": {"sites": {"Pd1": {"Vzz_1e21_V_per_m2": -1.01, "asymmetry": 0.0, "isotope": "105Pd", "quadrupole_coupling_size_MHz": 16.1, "highest_NQR_line_MHz": 4.84}, "Pd2": {"Vzz_1e21_V_per_m2": 0.57, "asymmetry": 0.0, "isotope": "105Pd", "quadrupole_coupling_size_MHz": 9.17, "highest_NQR_line_MHz": 2.75}, "Zn1": {"Vzz_1e21_V_per_m2": -4.03, "asymmetry": 0.0, "Vzz_axis": "along c (towards a neighbouring Pd)", "isotope": "67Zn", "quadrupole_coupling_size_MHz": 11.9, "highest_NQR_line_MHz": 3.56}, "Zn2": {"Vzz_1e21_V_per_m2": 4.41, "asymmetry": 0.0, "Vzz_axis": "along c (towards a neighbouring Pd)", "isotope": "67Zn", "quadrupole_coupling_size_MHz": 13.0, "highest_NQR_line_MHz": 3.9}}}, "structure": {"cell": {"a": 4.258, "c": 20.289}, "sites": [["Pd", "3a", 0, 0, 0], ["Pd", "6c", 0, 0, 0.2537], ["Zn", "6c", 0, 0, 0.1294], ["Zn", "6c", 0, 0, 0.3842]], "relaxed_in": "r²SCAN", "starting_structure": "a calculated one from the Alexandria database"}, "ground_state": {"method": "r²SCAN", "program": "our DFT code", "energy_above_hull_meV_per_atom": 88, "magnetic_order": "none"}, "notes_on_the_results": {"notes": ["The gradient at Pd1 and Pd2 is what is left of large parts that cancel. In our repeats of gradients over 0.3 × 10²¹ V/m² that passed our other checks, our DFT code's and VASP's sizes differed by over a quarter at 3 of 36 sites of Pd and 12 of 55 of Pt.", "At Pd1 and Pd2, a coarser mesh of k-points may change the gradient by up to a quarter, or by 0.04 × 10²¹ V/m² where it is small.", "The remaining notes are on the crystal's structure and ground state.", "Another structure of this formula, one from Alexandria in space group Immm, lies 73 meV per atom below the crystal."]}, "run_times": {"this_property": ["Our DFT code, r²SCAN single point with electric field gradients (7 atoms, 4,000 k-points): 17 s on 16 vCPUs (Intel Xeon).", "Our DFT code, r²SCAN single point with electric field gradients (7 atoms, 2,048 k-points): 43 s on 4 vCPUs (Intel Xeon).", "Together these used 7.4 vCPU-minutes."]}}